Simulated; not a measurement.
{"formula": "BaAg2GeSeS3", "space_group": "Cm", "property": "electronic permittivity and Born charges", "method": {"name": "HSE06 perturbation theory, with the ions held, on the structure from r²SCAN+rVV10", "program": "dft", "known_error": "In our tests of HSE06 on 19 crystals without moments, the electronic permittivity was typically 2% from the measured one, and at worst 35% too low."}, "notes": ["The indices and the reflectance, at normal incidence, hold well below the gap and above the vibrations, and the polarisability is by Clausius and Mossotti's relation. A single permittivity is a mean over directions, and the single index and the reflectance follow from the mean electronic permittivity. The principal indices are listed lowest first, and the birefringence is their spread.", "Tensors have x along a and y in the plane of a and b, and a Born tensor is that of the atom at its site's listed position, with a row for each direction of the field. An element's sites are numbered in the structure's order.", "The structure's stability wasn't tested in HSE06.", "The remaining notes are on the crystal's structure and ground state.", "r²SCAN+rVV10 puts Cu's and Ag's filled d levels too high, so such a compound's gap is typically 0.6 to 1.1 eV too narrow, and can close."], "caution": "Some of these results are doubtful; see the notes after them.", "structure": {"cell": {"a": 8.077, "b": 9.672, "c": 6.331, "beta": 129.19}, "sites": [["Ag", "4b", 0, 0.2428, 0], ["Ba", "2a", 0.5018, 0, 0.487], ["Ge", "2a", 0.0178, 0, 0.51], ["Se", "2a", 0.6597, 0, 0.1103], ["S", "2a", 0.0416, 0, 0.8787], ["S", "4b", 0.1689, 0.1897, 0.5043]], "relaxed_in": "r²SCAN+rVV10", "starting_structure": "a calculated one from the Open Quantum Materials Database"}, "values": {"electronic_permittivity": 5.92, "refractive_index": 2.43, "principal_refractive_indices": [2.292, 2.487, 2.513], "birefringence": 0.221, "reflectance_below_the_gap": 0.174, "electronic_polarisability_Å3_per_formula_unit": 28.4, "electronic_permittivity_tensor": [[5.26, 0, 0.06], [0, 6.19, 0], [0.06, 0, 6.31]], "born_charges_e": [{"site": "Ag", "mean": 1.12, "tensor": [[0.58, 0.03, 0], [0.1, 1.38, -0.09], [-0.01, 0.02, 1.4]]}, {"site": "Ba", "mean": 2.79, "tensor": [[2.95, 0, -0.05], [0, 2.69, 0], [-0.03, 0, 2.75]]}, {"site": "Ge", "mean": 2.86, "tensor": [[3.14, 0, 0.04], [0, 2.65, 0], [0.03, 0, 2.79]]}, {"site": "Se", "mean": -1.82, "tensor": [[-1.68, 0, -0.22], [0, -1.52, 0], [-0.11, 0, -2.28]]}, {"site": "S1", "mean": -1.99, "tensor": [[-1.84, 0, 0.36], [0, -1.56, 0], [0.25, 0, -2.58]]}, {"site": "S2", "mean": -2.04, "tensor": [[-1.86, -0.38, -0.07], [-0.27, -2.51, 0.05], [-0.06, -0.02, -1.74]]}]}, "ground_state": {"method": "r²SCAN+rVV10", "program": "dft", "energy_above_hull_meV_per_atom": 5, "magnetic_order": "none"}, "notes_on_the_results": {"notes": ["Those differ slightly, which adds to the error of any difference between the runs, and can by itself fail a check.", "The field's k-mesh was a little too coarse. So HSE06's response is corrected by two thirds of the change that r²SCAN shows from that mesh to a converged one, since HSE06's electronic permittivity changed by about that share in our tests. Uncorrected, the mean electronic permittivity is 5.81.", "Where the gap without exact exchange is narrow or closed, as it is here, HSE06's electronic permittivity can be far off."]}, "run_times": {"this_property": ["HSE06 single point (8 atoms, 48 k-points): 20 s on 16 vCPUs (AMD EPYC).", "HSE06 DFPT permittivity and Born charges with their ground state (8 atoms, 48 k-points): 8.0 min on 16 vCPUs (AMD EPYC).", "r²SCAN DFPT permittivity and Born charges with their ground state (8 atoms, 48 k-points): 41 s on 16 vCPUs (AMD EPYC).", "r²SCAN DFPT permittivity and Born charges with their ground state (8 atoms, 5×5×5 k-mesh, further k-points of its own for the field's response): 26 s on 16 vCPUs (AMD EPYC).", "Together these used 2.5 vCPU-hours."]}}